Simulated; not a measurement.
{"formula": "YMgNi2Ge2", "space_group": "P-3m1", "property": "Bader charges", "method": {"name": "r²SCAN, with Bader's analysis of the density", "program": "our DFT code", "known_error": "In our tests on over 100 crystals, our DFT code's and VASP's mean charges of an element differed by 0.01 e in the median, and by about 0.3 e at most, in perchlorates, where our DFT code's match a calculation with all the electrons."}, "notes": ["A Bader charge is not an oxidation state: in a salt it's usually smaller, and in an alloy it also counts how the atoms share the space.", "Our own script averages the atoms' charges, and gives any maximum of the density on a bond between two like atoms of a non-metal or metalloid to those atoms.", "Electrons between the atoms, as in an electride, count as an atom's unless the density has a maximum there."], "values": {"mean_charges_e": {"Y": 1.73, "Mg": 1.61, "Ni": -0.71, "Ge": -0.96}, "mean_basin_volumes_Å3": {"Y": 15.8, "Mg": 5.2, "Ni": 16.6, "Ge": 21.8}}, "structure": {"cell": {"a": 4.116, "c": 6.663}, "sites": [["Y", "1a", 0, 0, 0], ["Mg", "1b", 0, 0, 0.5], ["Ni", "2d", "1/3", "2/3", 0.3253], ["Ge", "2d", "1/3", "2/3", 0.7186]], "relaxed_in": "r²SCAN", "starting_structure": "a calculated one from the Alexandria database"}, "ground_state": {"method": "r²SCAN", "program": "our DFT code", "energy_above_hull_meV_per_atom": 10, "magnetic_order": "none"}, "run_times": {"this_property": ["Our DFT code, r²SCAN single point with Bader charges (6 atoms, 1,125 k-points): 19 s on 4 vCPUs (AMD EPYC)."]}}